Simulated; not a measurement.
{"formula": "EuRh3B", "space_group": "Pm-3m", "property": "Bader charges", "method": {"name": "r²SCAN, with Bader's analysis of the density", "program": "our DFT code", "known_error": "In our tests on over 100 crystals, our DFT code's and VASP's mean charges of an element differed by 0.01 e in the median, and by about 0.3 e at most, in perchlorates, where our DFT code's match a calculation with all the electrons."}, "notes": ["A Bader charge is not an oxidation state: in a salt it's usually smaller, and in an alloy it also counts how the atoms share the space.", "Our own script averages the atoms' charges, and gives any maximum of the density on a bond between two like atoms of a non-metal or metalloid to those atoms.", "Electrons between the atoms, as in an electride, count as an atom's unless the density has a maximum there.", "The remaining notes are on the crystal's structure and ground state.", "r²SCAN puts Eu's filled 4f levels too high, which narrows the gap of a compound of divalent Eu or closes it, and its volume can be 5% too small. It also binds trivalent Eu too weakly, by about 0.6 eV for each Eu atom beyond its usual error, in our test against measurement.", "r²SCAN can give a metal moments that are too large, or that the real one lacks, and can choose the wrong order."], "values": {"mean_charges_e": {"Eu": 1.4, "Rh": -0.43, "B": -0.1}, "mean_basin_volumes_Å3": {"Eu": 15.8, "Rh": 17.4, "B": 6.9}}, "structure": {"cell": {"a": 4.218}, "sites": [["Eu", "1a", 0, 0, 0], ["Rh", "3c", 0, 0.5, 0.5], ["B", "1b", 0.5, 0.5, 0.5]], "relaxed_in": "r²SCAN", "starting_structure": "a measured one from the Crystallography Open Database"}, "ground_state": {"method": "r²SCAN", "program": "our DFT code", "energy_above_hull_meV_per_atom": 29, "magnetic_order": "ferromagnetic"}, "run_times": {"this_property": ["Our DFT code, r²SCAN single point with Bader charges (5 atoms, 12×12×12 k-mesh, spin-polarised): 59 s on 4 vCPUs (AMD EPYC)."]}}